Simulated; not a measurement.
{"formula": "RuP4", "space_group": "P-1", "property": "relaxed structure and ground state", "method": {"name": "revPBE", "program": "dft", "in_general": "The crystal is relaxed with density functional theory in a plane-wave PAW code, using revPBE, a GGA functional, with spin. DFT starts from a learned potential's guess (PET-MAD or PET-OMat) where that lies near the starting structure, and from the starting structure too where the guess goes far. A few collinear magnetic orders are tried wherever a moment survives, and the relaxation keeps the starting symmetry unless such an order lowers it. All this is at 0 K, for perfectly ordered crystals, without zero-point energy, spin–orbit coupling, a Hubbard U or long-range dispersion forces."}, "structure": {"cell": {"a": 4.763, "b": 7.229, "c": 7.607, "alpha": 111.19, "beta": 90.37, "gamma": 100.43}, "sites": [["Ru", "1a", 0, 0, 0], ["Ru", "2i", 0.0586, 0.6266, 0.3288], ["P", "2i", 0.1775, 0.1619, 0.7856], ["P", "2i", 0.2048, 0.7039, 0.8753], ["P", "2i", 0.272, 0.4279, 0.4515], ["P", "2i", 0.3408, 0.9137, 0.5626], ["P", "2i", 0.3909, 0.1692, 0.2313], ["P", "2i", 0.401, 0.632, 0.0995]], "relaxed_in": "revPBE", "starting_structure": "a measured one from the Crystallography Open Database", "before_relaxation": {"space_group": "P-1", "cell": {"a": 4.713, "b": 7.145, "c": 7.519, "alpha": 111.08, "beta": 90.35, "gamma": 100.48}, "sites": [["Ru", "1a", 0, 0, 0], ["Ru", "2i", 0.0583, 0.6206, 0.3286], ["P", "2i", 0.178, 0.1622, 0.7852], ["P", "2i", 0.2048, 0.7039, 0.8751], ["P", "2i", 0.2729, 0.4271, 0.4511], ["P", "2i", 0.3405, 0.9144, 0.563], ["P", "2i", 0.3914, 0.1679, 0.2315], ["P", "2i", 0.4021, 0.6317, 0.099]]}}, "values": {"volume_Å3_per_atom": 15.96, "density_g_per_cm3": 4.68, "formation_energy_eV_per_atom": -0.432, "band_gap_eV": 1.06, "least_direct_gap_eV": 1.26, "magnetic_order": "none"}, "measured": ["Measured at an unlisted temperature: a = 4.713 Å, b = 7.145 Å, c = 7.519 Å, α = 111.08°, β = 90.35° and γ = 100.48° (Braun and Jeitschko, Zeitschrift für anorganische und allgemeine Chemie 445, 157, 1978; COD 1534314). The relaxed volume is 3.4% larger. In the measured cell, the relaxed fractional coordinates put every atom within 0.05 Å of its measured place."], "notes_on_the_results": {"notes": ["Relaxed RuP₄: space group P-1, 15 atoms in the primitive cell, 15.96 Å³ per atom, 4.68 g/cm³", "Neighbours: Ru1 and Ru2 have 6 P at 2.34 to 2.44 Å [RuP₆ octahedron, angles 78 to 100°]. P1, P2 and P3 have 2 P at 2.18 to 2.26 Å and 2 Ru at 2.34 to 2.44 Å. P4, P5 and P6 have 3 P at 2.18 to 2.32 Å and 1 Ru at 2.36 to 2.40 Å. The shortest Ru–Ru distance is 3.68 Å.", "Formation energy: −0.432 eV per atom, from hcp Ru (space group P6_3/mmc) and black P (space group Cmce; measured enthalpies usually start from red P or else from white P, which lies higher).", "Magnetism: no moments survive from a start with parallel spins.", "Band gap (revPBE): 1.06 eV, indirect, from a point near k = (−0.25, 0.35, 0.24) to a point near k = (−0.18, 0.06, 0.38). At their nearest, the two edges' k-points lie 0.26 Å⁻¹ apart. The least direct gap is 1.26 eV, at a point near k = (−0.23, 0.3, 0.23). Here k is in the reciprocal axes of the conventional cell."]}, "run_times": {"this_calculation": ["revPBE single point (15 atoms, 45 k-points, spin-polarised): 10 s on 4 vCPUs (AMD EPYC).", "revPBE single point (15 atoms, 180 k-points): 5 s on 16 vCPUs (AMD EPYC).", "revPBE relaxation (15 atoms, 45 k-points, 5 steps): 8 s on 16 vCPUs (Intel Xeon).", "revPBE single point with band energies (15 atoms, 45 k-points, bands at 171 k-points): 12 s on 16 vCPUs (Intel Xeon).", "revPBE single point with band energies, 2 runs (15 atoms, 45 k-points): 9 s (bands at 54 k-points) and 12 s (bands at 45 k-points) on 4 vCPUs (AMD EPYC).", "Together these used 8.7 vCPU-minutes."]}}